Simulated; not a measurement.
{"formula": "C9H9CuNO2S", "space_group": "P-1", "property": "band gap and magnetic moments under pressure", "method": {"name": "r²SCAN+rVV10, from cells of slightly less and more volume with the shape and atoms relaxed, at 0 K", "program": "dft", "known_error": "In our tests of r²SCAN on nine mostly stiff crystals without moments, the gap's dE/d ln V was on average 1.0 eV from the measured one and its dE/dP 7 meV per GPa, though a soft crystal's error per GPa can be many times that, and those tests say nothing of a magnet's slopes."}, "notes": ["Its molecules, chains or layers are only weakly bound to one another, so the modulus, and any slope per GPa, is rough.", "The remaining notes are on the crystal's structure and ground state.", "Without a U, the gap in r²SCAN+rVV10 of a compound with moments on an open d shell can be several times too narrow.", "r²SCAN+rVV10 can choose the wrong magnetic order, or give one to a crystal that really has none."], "caution": "Some of these results are doubtful; see the notes after them.", "values": {"gap_slope_with_pressure_meV_per_GPa": -45.0, "gap_slope_with_log_volume_eV": 0.61, "least_direct_gap_slope_with_log_volume_eV": 0.4, "log_moment_slope_with_log_volume": null, "hydrostatic_bulk_modulus_GPa": 13.5}, "structure": {"cell": {"a": 5.661, "b": 8.197, "c": 10.505, "alpha": 85.17, "beta": 75.03, "gamma": 70.07}, "sites": [["N", "2i", 0.0661, 0.0164, 0.2639], ["H", "2i", 0.0066, 0.317, 0.1956], ["H", "2i", 0.1094, 0.3811, 0.3243], ["H", "2i", 0.1387, 0.0147, 0.5529], ["H", "2i", 0.2762, 0.4066, 0.914], ["H", "2i", 0.3388, 0.6622, 0.497], ["H", "2i", 0.3983, 0.1598, 0.4798], ["H", "2i", 0.3974, 0.5449, 0.2749], ["H", "2i", 0.4294, 0.3589, 0.1118], ["H", "2i", 0.4368, 0.7936, 0.7735], ["Cu", "2i", 0.261, 0.9566, 0.0848], ["C", "2i", 0.0811, 0.057, 0.655], ["C", "2i", 0.1483, 0.2531, 0.808], ["C", "2i", 0.1512, 0.2781, 0.2537], ["C", "2i", 0.1914, 0.179, 0.6832], ["C", "2i", 0.3035, 0.3514, 0.8188], ["C", "2i", 0.3732, 0.2154, 0.5745], ["C", "2i", 0.4213, 0.2387, 0.1656], ["C", "2i", 0.4848, 0.381, 0.7115], ["C", "2i", 0.4805, 0.6856, 0.4127], ["O", "2i", 0.1222, 0.1325, 0.3339], ["O", "2i", 0.4747, 0.1034, 0.0793], ["S", "2i", 0.0836, 0.7645, 0.0527]], "relaxed_in": "r²SCAN+rVV10", "starting_structure": "a measured one from the Crystallography Open Database"}, "ground_state": {"method": "r²SCAN+rVV10", "program": "dft", "energy_above_hull_meV_per_atom": 309, "band_gap_eV": 1.39, "magnetic_order": "antiferromagnetic"}, "notes_on_the_results": {"notes": ["With 2% less and more volume (steps of 0.02 in ln V), and the shape and atoms relaxed, in the same magnetic order, the pressure changes by +0.30 and −0.24 GPa, which is a bulk modulus of 13.5 GPa. Each 1% of volume changes a by 0.29%, b by 0.43% and c by 0.25%, and the angles too.", "The r²SCAN+rVV10 gap changes by −13 meV when squeezed and by +11 meV when stretched, so dE/d ln V is 0.61 eV and dE/dP is −45.0 meV per GPa.", "The least direct gap changes by −9 meV when squeezed and by +7 meV when stretched, so its dE/d ln V is 0.40 eV and its dE/dP is −29.9 meV per GPa.", "The moments are too weak for a slope, at 0.039 μB per atom. From the squeezed cell to the stretched one, the integral of the spin density's size is 0.039, 0.039 and 0.039 μB per atom.", "A slope of under 1 eV in the volume is within the method's error, so even its sign is unsure."]}, "run_times": {"this_property": ["r²SCAN+rVV10 relaxation in a fixed cell, 11 runs (92 atoms, 48 k-points, spin-polarised): from 82 s (5 steps) to 11 min (9 steps) on 16 vCPUs, summing to 62 min.", "r²SCAN+rVV10 single point with band energies, 3 runs (92 atoms, 48 k-points, bands at 66 k-points, spin-polarised): 60 to 62 s each on 16 vCPUs (AMD EPYC), summing to 3.0 min.", "Together these used 17 vCPU-hours."]}}